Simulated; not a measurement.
{"formula": "CaPt2Al2", "space_group": "I4/mmm", "property": "electric field gradients and quadrupole couplings", "method": {"name": "r²SCAN", "program": "dft", "known_error": "These runs use's own PAW data, which differ from the ground state's."}, "notes": ["The gradients are for atoms at rest. Vzz is the tensor's principal value of largest size. A coupling is the size of eQVzz/h, for the isotope's tabulated quadrupole moment Q (Stone, IAEA, INDC(NDS)-0833, 2021).", "Spin–orbit coupling is left out, which can move the gradients at and beside Pt. In our tests it moved some heavy elements' by next to nothing, and Bi's in Bi₂Se₃ by over half.", "We haven't compared a gradient at Pt with measurement, so the known error doesn't cover it."], "caution": "Some of these results are doubtful; see the notes after them.", "values": {"sites": {"Ca": {"Vzz_1e21_V_per_m2": 2.74, "asymmetry": 0.0, "isotope": "43Ca", "quadrupole_coupling_size_MHz": 2.7, "highest_NQR_line_MHz": 0.579}, "Pt": {"Vzz_1e21_V_per_m2": -17.8, "asymmetry": 0.0, "Vzz_axis": "along c (towards a neighbouring Pt)"}, "Al": {"Vzz_1e21_V_per_m2": -0.11, "asymmetry": 0.0, "isotope": "27Al", "quadrupole_coupling_size_MHz": 0.373, "highest_NQR_line_MHz": 0.112}}}, "structure": {"cell": {"a": 4.073, "c": 11.281}, "sites": [["Ca", "2a", 0, 0, 0], ["Pt", "4e", 0, 0, 0.3794], ["Al", "4d", 0, 0.5, 0.25]], "relaxed_in": "r²SCAN", "starting_structure": "a calculated one from the Open Quantum Materials Database"}, "ground_state": {"method": "r²SCAN", "program": "dft", "energy_above_hull_meV_per_atom": 0, "magnetic_order": "none"}, "notes_on_the_results": {"notes": ["By Löwdin's projections in the DFT code, Pt's d orbitals hold 9.10 electrons, and dxy + dx²−y² − (dxz + dyz)/2 − dz² is +0.05, with z along the axis of Vzz. These counts move charge from anions to cations, so they compare only between sites with like neighbours, and to about 0.03 electron. A positive imbalance makes Vzz more positive, but uneven p orbitals, which aren't counted, often outweigh it.", "The gradient at Pt is what is left of large parts that cancel.", "At Ca and Al, a coarser mesh of k-points may change the gradient by up to a quarter, or by 0.04 × 10²¹ V/m² where it is small."]}, "run_times": {"this_property": ["r²SCAN single point with electric field gradients (5 atoms, 4,000 k-points): 29 s on 4 vCPUs (Intel Xeon).", "r²SCAN single point with electric field gradients on a coarser k-mesh as a check (5 atoms, 2,048 k-points): 17 s on 4 vCPUs (Intel Xeon).", "r²SCAN single point (5 atoms, 864 k-points): 8 s on 4 vCPUs (AMD EPYC).", "Together these used 3.6 vCPU-minutes."]}}